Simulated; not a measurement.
{"material": "amorphous SiO₂/largely crystalline HfO₂ with an oxide layer of 75% Mo and 25% Ti", "family": "dipole layers between amorphous silica and largely crystalline hafnia", "design": {"dopant": "Mo", "codopant": "Ti", "share": 25}, "added_cations_1e14_per_cm2": {"Mo": 5.44, "Ti": 1.81}, "method": "Learned potentials made this structure. NEP89 quenched the two films, and PET-MAD relaxed them, and then, with every mass set to 25 u, melted the middle of the stack at 5000 K, held it at 3200 K for 4.5 ps, cooled it to 1400 K in 9 ps and then to 100 K, and relaxed it. r²SCAN at 500 eV (PAW, Γ point, dipole correction) then relaxed it for up to 12 steps, towards 0.12 eV/Å. Atoms tagged 0 stayed where the potentials put them, and those tagged 2 moved as one body. The undoped stacks' and crystalline oxides' values were calculated beforehand in the DFT code, with the same PAW files. A threshold shift is the vacuum step of a blank, which is the same stack with a layer of HfO₂, less this stack's.", "check_against_measurements": "This method missed its check: for six elements, differences between mean shifts were 0.32 V off, where 0.25 was allowed and predicting no change gives 0.44. That supports a large change's direction, and not its size. The other quantities are unchecked. No measured shift was compared for Mo. Measured with Ti alone, in other stacks: about +0.25 V for 1 nm of its oxide (Maeng et al., Applied Physics Letters 96, 082905, 2010).", "limits": "There is no silicon channel, gate metal or fixed charge, and the layer was put at the interface by hand. The potentials have no explicit long-range electrostatics. PET-MAD's energies favour large dipoles more than r²SCAN's do, so it probably exaggerates differences between layers. The slab's free faces can set its gap. The melt's height is fixed by an assumed volume for each oxide, which the added thickness mostly repeats.", "note": "This is one small glass. Its step scatters from glass to glass by 0.6 to 1.2 V, depending on the layer, so only the mean of many is a prediction. A state's shares are as the DFT code divides it among the atoms, and another division would give other shares.", "zero_of_the_shifts": "The blank only adds HfO₂ to HfO₂, which should shift nothing, yet its vacuum step lies 0.26 ± 0.05 V from that of the stack with no layer, for an unknown cause. So the zero of these shifts is unsure by about that much, and those from the blank were mostly more negative than the measured ones.", "threshold_shift_of_all_cells_V": {"mean": -0.298, "standard_error": 0.073, "cells": 119, "mean_from_the_stack_with_no_layer": -0.015}, "r2SCAN": {"vacuum_step_hafnia_less_silica_eV": -1.205, "slab_gap_eV": 1.503, "highest_filled_state_shares": {"Si": 0.05, "O": 0.95, "Hf": 0.0, "Mo": 0.0, "Ti": 0.0}, "lowest_empty_state_shares": {"Si": 0.01, "O": 0.39, "Hf": 0.01, "Mo": 0.57, "Ti": 0.02}, "threshold_shift_V": -0.578, "largest_force_left_eV_per_angstrom": 0.07, "dopants": {"Mo": {"effective_coordination_number": 4.05, "oxygen_bond_angstrom": 1.794, "share_of_its_oxygens_on_Si": 0.26, "share_of_its_oxygens_on_Hf": 0.41}, "Ti": {"effective_coordination_number": 4.12, "oxygen_bond_angstrom": 1.881, "share_of_its_oxygens_on_Si": 0.22, "share_of_its_oxygens_on_Hf": 0.33}}, "Si_O_Si_bridges": 44, "oxygens_on_one_Si": 9, "O_O_bonds": 0}, "structure_from_the_learned_potentials": {"cell_angstrom": [10.5, 10.5, 31.0], "elements": "Si Si Si O O Si O Si O O O O O Si O Si O Si O O O Si O O Si O O O O O Si Si Si O Si Si O Si O O O O Si O Si O O O O O Si Si O O O Si Si O O O Si O O Si O O O O O O O O O O Hf O Hf Hf Hf O O Hf O O O O O O Hf Hf O Hf Hf O O Hf Hf O O Hf Hf Hf O O O Hf O Hf O Hf Hf O O O O O Hf O O Hf O O O O O O O O O O Hf O O O O O Hf O O Hf O O O Hf O O O O O O O Mo Mo O O O O O O O O Ti O Mo O O O Mo Mo O O O Ti Mo", "tags": "011111111000010101011101111100100011001111100111110000000001000010010111211122221121122112212122121221212111221211121122111121211211222121222221111111111111111111111111111111", "positions_angstrom": [[6.223, 4.49, 6.849], [6.119, 4.259, 9.971], [8.55, 2.678, 11.004], [4.407, 7.194, 17.806], [7.391, 3.799, 10.866], [1.172, 5.56, 10.973], [9.984, 5.759, 11.302], [9.82, 7.767, 14.713], [1.423, 5.751, 12.693], [4.187, 0.811, 6.198], [7.568, 8.087, 6.3], [6.368, 3.982, 8.377], [7.666, 4.291, 6.101], [5.379, 9.813, 11.457], [9.73, 7.758, 7.781], [3.621, 3.798, 11.681], [4.166, 2.169, 8.393], [9.654, 1.447, 13.692], [9.373, 4.705, 8.036], [8.798, 2.23, 12.557], [0.646, 2.284, 14.021], [1.048, 9.608, 13.131], [4.89, 8.663, 6.654], [10.308, 0.13, 12.978], [9.195, 7.058, 11.786], [4.863, 3.498, 10.707], [7.731, 7.236, 11.083], [6.92, 10.138, 11.121], [3.679, 10.112, 8.492], [10.27, 10.38, 7.509], [7.462, 0.105, 9.649], [9.988, 9.17, 8.523], [6.169, 7.696, 7.109], [6.127, 0.39, 8.674], [6.342, 7.304, 10.255], [2.75, 5.796, 13.536], [9.416, 6.224, 5.752], [9.2, 7.764, 6.247], [9.926, 3.229, 10.419], [3.892, 4.749, 12.991], [1.905, 7.018, 10.601], [10.124, 8.314, 11.267], [1.14, 8.405, 10.623], [8.571, 9.499, 9.2], [10.389, 3.931, 9.048], [5.223, 8.249, 11.026], [8.18, 1.498, 9.965], [2.307, 4.278, 10.979], [0.868, 5.131, 9.396], [9.041, 7.155, 13.417], [9.216, 4.729, 6.405], [3.746, 9.859, 6.872], [6.428, 7.874, 8.733], [5.076, 3.48, 6.244], [2.205, 9.547, 6.332], [0.645, 10.102, 6.176], [0.906, 2.618, 6.506], [0.977, 9.071, 9.143], [0.717, 1.18, 5.704], [5.754, 5.812, 10.19], [3.995, 2.358, 6.772], [5.842, 6.102, 6.811], [2.51, 2.918, 6.38], [4.596, 0.791, 9.155], [3.192, 2.295, 12.34], [0.59, 2.769, 8.126], [10.373, 3.712, 5.83], [1.834, 9.393, 11.735], [10.183, 8.895, 5.481], [4.504, 8.884, 15.775], [4.995, 9.894, 13.043], [3.446, 7.287, 13.593], [9.753, 4.678, 23.697], [1.911, 3.455, 16.759], [9.808, 7.062, 18.05], [6.9, 8.354, 16.826], [1.004, 0.543, 23.99], [6.253, 8.452, 25.087], [2.749, 3.205, 25.089], [6.253, 9.925, 23.698], [4.537, 3.329, 21.744], [9.819, 1.95, 21.402], [6.253, 1.953, 23.504], [1.115, 0.836, 21.91], [4.538, 6.067, 21.89], [4.501, 1.908, 25.462], [1.003, 1.913, 25.462], [4.421, 0.807, 21.835], [6.452, 2.31, 21.328], [9.753, 3.207, 25.09], [2.754, 9.928, 23.704], [9.546, 7.313, 21.351], [6.25, 3.204, 25.089], [0.904, 3.345, 21.472], [1.003, 7.161, 25.463], [9.756, 8.456, 25.091], [4.475, 10.056, 20.274], [2.753, 1.956, 23.504], [2.305, 5.498, 15.079], [4.503, 0.542, 23.989], [4.501, 5.79, 23.983], [7.999, 10.012, 20.013], [6.256, 7.202, 23.5], [0.641, 8.524, 18.131], [7.999, 1.909, 25.461], [1.09, 9.795, 19.523], [2.712, 0.933, 19.808], [2.717, 2.176, 21.465], [8.004, 7.159, 25.456], [1.002, 5.795, 23.987], [6.306, 7.294, 21.346], [0.999, 4.356, 25.516], [8.243, 3.143, 21.063], [5.913, 3.504, 19.674], [7.082, 2.884, 17.615], [4.501, 4.35, 25.51], [1.105, 4.827, 20.094], [0.781, 8.518, 21.12], [9.759, 1.958, 23.506], [2.754, 8.454, 25.089], [9.977, 6.013, 19.832], [4.127, 2.169, 17.754], [6.252, 0.864, 19.796], [0.719, 2.888, 18.952], [8.001, 4.351, 25.512], [7.953, 6.103, 21.882], [9.755, 9.928, 23.703], [7.967, 0.76, 21.806], [8.91, 8.239, 19.43], [6.252, 4.675, 23.697], [2.662, 7.504, 21.379], [9.846, 0.418, 19.996], [4.504, 7.157, 25.456], [2.752, 7.205, 23.502], [9.764, 7.207, 23.503], [4.578, 8.534, 21.608], [8.002, 5.79, 23.985], [0.803, 5.496, 17.904], [2.75, 4.678, 23.701], [8.003, 0.54, 23.99], [4.505, 9.598, 25.514], [8.002, 9.6, 25.515], [1.005, 9.604, 25.519], [4.456, 4.776, 20.354], [2.889, 8.878, 19.834], [1.579, 0.697, 17.639], [2.901, 3.526, 19.747], [5.548, 5.022, 17.165], [2.258, 10.443, 13.983], [3.382, 2.269, 15.068], [8.995, 8.927, 15.465], [4.791, 8.391, 14.144], [0.928, 4.893, 16.178], [0.718, 8.373, 14.081], [6.215, 7.524, 14.118], [6.278, 0.647, 16.172], [10.263, 6.719, 15.906], [10.066, 4.114, 15.592], [8.092, 0.061, 17.934], [1.012, 6.058, 21.858], [4.494, 0.488, 10.745], [5.839, 1.426, 17.744], [6.118, 8.71, 19.562], [5.426, 8.534, 17.74], [7.864, 8.642, 21.572], [6.086, 5.936, 19.724], [4.683, 10.198, 18.104], [2.235, 2.206, 18.187], [2.386, 1.743, 13.852], [2.762, 6.03, 19.996], [8.19, 5.61, 17.828], [8.877, 1.12, 15.041], [7.991, 10.349, 16.195], [6.771, 4.607, 18.233]]}, "structure_after_r2SCAN": {"cell_angstrom": [10.5, 10.5, 31.0], "elements": "Si Si Si O O Si O Si O O O O O Si O Si O Si O O O Si O O Si O O O O O Si Si Si O Si Si O Si O O O O Si O Si O O O O O Si Si O O O Si Si O O O Si O O Si O O O O O O O O O O Hf O Hf Hf Hf O O Hf O O O O O O Hf Hf O Hf Hf O O Hf Hf O O Hf Hf Hf O O O Hf O Hf O Hf Hf O O O O O Hf O O Hf O O O O O O O O O O Hf O O O O O Hf O O Hf O O O Hf O O O O O O O Mo Mo O O O O O O O O Ti O Mo O O O Mo Mo O O O Ti Mo", "tags": "011111111000010101011101111100100011001111100111110000000001000010010111211122221121122112212122121221212111221211121122111121211211222121222221111111111111111111111111111111", "positions_angstrom": [[6.223, 4.49, 6.849], [6.158, 4.282, 9.966], [8.571, 2.694, 10.96], [4.463, 7.489, 17.826], [7.459, 3.855, 10.824], [1.206, 5.589, 10.972], [10.023, 5.796, 11.354], [9.87, 7.896, 14.683], [1.484, 5.704, 12.701], [4.187, 0.811, 6.198], [7.568, 8.087, 6.3], [6.368, 3.982, 8.377], [7.666, 4.291, 6.101], [5.434, 9.855, 11.448], [9.73, 7.758, 7.781], [3.688, 3.859, 11.651], [4.166, 2.169, 8.393], [9.665, 1.501, 13.639], [9.373, 4.705, 8.036], [8.78, 2.235, 12.505], [0.633, 2.35, 13.944], [1.098, 9.694, 13.098], [4.89, 8.663, 6.654], [10.327, 0.174, 12.954], [9.216, 7.099, 11.796], [4.945, 3.481, 10.725], [7.756, 7.251, 11.081], [6.966, 10.202, 11.116], [3.679, 10.112, 8.492], [10.27, 10.38, 7.509], [7.481, 0.135, 9.623], [9.988, 9.17, 8.523], [6.169, 7.696, 7.109], [6.127, 0.39, 8.674], [6.366, 7.316, 10.256], [2.838, 5.867, 13.491], [9.416, 6.224, 5.752], [9.2, 7.764, 6.247], [9.978, 3.221, 10.43], [3.972, 4.798, 12.97], [1.914, 7.058, 10.629], [10.134, 8.354, 11.262], [1.148, 8.444, 10.628], [8.571, 9.499, 9.2], [10.389, 3.931, 9.048], [5.28, 8.284, 11.043], [8.194, 1.542, 9.892], [2.444, 4.409, 10.881], [0.838, 5.151, 9.412], [9.056, 7.26, 13.424], [9.216, 4.729, 6.405], [3.746, 9.859, 6.872], [6.428, 7.874, 8.733], [5.076, 3.48, 6.244], [2.205, 9.547, 6.332], [0.645, 10.102, 6.176], [0.906, 2.618, 6.506], [0.977, 9.071, 9.143], [0.717, 1.18, 5.704], [5.767, 5.826, 10.207], [3.995, 2.358, 6.772], [5.842, 6.102, 6.811], [2.51, 2.918, 6.38], [4.596, 0.791, 9.155], [3.155, 2.38, 12.274], [0.59, 2.769, 8.126], [10.373, 3.712, 5.83], [1.856, 9.468, 11.693], [10.183, 8.895, 5.481], [4.468, 9.035, 15.714], [5.097, 9.961, 13.041], [3.497, 7.374, 13.45], [9.828, 4.969, 23.619], [1.96, 3.655, 16.716], [9.898, 7.309, 17.988], [6.912, 8.676, 16.694], [1.079, 0.834, 23.912], [6.328, 8.743, 25.009], [2.824, 3.496, 25.011], [6.328, 10.217, 23.62], [4.604, 3.626, 21.673], [9.887, 2.23, 21.327], [6.327, 2.244, 23.426], [1.188, 1.121, 21.826], [4.613, 6.352, 21.794], [4.576, 2.2, 25.384], [1.078, 2.205, 25.384], [4.523, 1.105, 21.752], [6.513, 2.582, 21.251], [9.828, 3.498, 25.011], [2.829, 10.219, 23.625], [9.623, 7.592, 21.283], [6.325, 3.495, 25.011], [0.969, 3.628, 21.399], [1.078, 7.453, 25.385], [9.831, 8.747, 25.013], [4.545, 10.325, 20.218], [2.828, 2.247, 23.426], [2.456, 5.691, 15.067], [4.578, 0.833, 23.911], [4.575, 6.081, 23.904], [8.081, 10.28, 19.942], [6.331, 7.493, 23.422], [0.759, 8.732, 18.096], [8.074, 2.2, 25.382], [1.16, 10.054, 19.458], [2.799, 1.201, 19.76], [2.784, 2.459, 21.399], [8.079, 7.45, 25.378], [1.077, 6.086, 23.908], [6.388, 7.565, 21.271], [1.074, 4.647, 25.438], [8.302, 3.42, 20.989], [5.973, 3.753, 19.582], [7.138, 3.161, 17.532], [4.576, 4.641, 25.432], [1.172, 5.103, 20.017], [0.85, 8.79, 21.066], [9.834, 2.249, 23.427], [2.828, 8.745, 25.011], [10.055, 6.288, 19.768], [4.172, 2.446, 17.685], [6.328, 1.131, 19.684], [0.774, 3.135, 18.915], [8.076, 4.642, 25.433], [8.026, 6.387, 21.798], [9.83, 10.219, 23.624], [8.025, 1.04, 21.719], [8.977, 8.495, 19.351], [6.327, 4.966, 23.619], [2.738, 7.761, 21.31], [9.921, 0.678, 19.933], [4.579, 7.448, 25.378], [2.826, 7.496, 23.424], [9.838, 7.499, 23.425], [4.674, 8.821, 21.541], [8.076, 6.081, 23.906], [0.851, 5.681, 17.847], [2.825, 4.969, 23.622], [8.078, 0.831, 23.911], [4.58, 9.89, 25.436], [8.076, 9.891, 25.437], [1.08, 9.895, 25.441], [4.525, 5.043, 20.27], [2.957, 9.156, 19.807], [1.621, 0.931, 17.636], [2.97, 3.782, 19.664], [5.615, 5.308, 17.071], [2.3, 10.531, 13.944], [3.34, 2.418, 15.021], [9.093, 9.05, 15.481], [4.811, 8.462, 14.118], [1.023, 5.11, 16.106], [0.776, 8.442, 14.022], [6.214, 7.566, 14.201], [6.326, 0.88, 16.183], [10.367, 6.875, 15.871], [10.233, 4.323, 15.395], [8.236, 0.265, 17.863], [1.094, 6.335, 21.778], [4.507, 0.499, 10.746], [5.885, 1.741, 17.703], [6.206, 8.983, 19.47], [5.458, 8.835, 17.674], [7.944, 8.921, 21.496], [6.174, 6.185, 19.642], [4.676, 10.451, 18.046], [2.286, 2.449, 18.162], [2.379, 1.838, 13.8], [2.832, 6.293, 19.916], [8.248, 5.897, 17.734], [8.889, 1.221, 14.991], [8.006, 10.482, 16.169], [6.833, 4.893, 18.145]]}, "run_times": ["melt and quench of 2 cells with the learned potential PET-MAD, 64 runs (174 atoms): 2,381 to 6,620 s each on 4 vCPUs (AMD EPYC, Intel Xeon).", "r²SCAN relaxation, 127 runs (174 atoms): 99 to 1,526 s each on 16 vCPUs (AMD EPYC, Intel Xeon).", "HSE06 single point, 4 runs (174 atoms): 614 to 946 s each on 16 vCPUs (AMD EPYC, Intel Xeon)."]}